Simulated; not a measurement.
{"material": "amorphous SiO₂/largely crystalline HfO₂ with an oxide layer of 75% W and 25% Ge", "family": "dipole layers between amorphous silica and largely crystalline hafnia", "design": {"dopant": "W", "codopant": "Ge", "share": 25}, "added_cations_1e14_per_cm2": {"Ge": 1.81, "W": 5.44}, "method": "Learned potentials made this structure. NEP89 quenched the two films, and PET-MAD relaxed them, and then, with every mass set to 25 u, melted the middle of the stack at 5000 K, held it at 3200 K for 4.5 ps, cooled it to 1400 K in 9 ps and then to 100 K, and relaxed it. r²SCAN at 500 eV (PAW, Γ point, dipole correction) then relaxed it for up to 12 steps, towards 0.12 eV/Å. Atoms tagged 0 stayed where the potentials put them, and those tagged 2 moved as one body. The undoped stacks' and crystalline oxides' values were calculated beforehand in the DFT code, with the same PAW files. A threshold shift is the vacuum step of a blank, which is the same stack with a layer of HfO₂, less this stack's.", "check_against_measurements": "This method missed its check: for six elements, differences between mean shifts were 0.32 V off, where 0.25 was allowed and predicting no change gives 0.44. That supports a large change's direction, and not its size. The other quantities are unchecked. No measured shift was compared for Ge. No measured shift was compared for W.", "limits": "There is no silicon channel, gate metal or fixed charge, and the layer was put at the interface by hand. The potentials have no explicit long-range electrostatics. PET-MAD's energies favour large dipoles more than r²SCAN's do, so it probably exaggerates differences between layers. The slab's free faces can set its gap. The melt's height is fixed by an assumed volume for each oxide, which the added thickness mostly repeats.", "note": "This is one small glass. Its step scatters from glass to glass by 0.6 to 1.2 V, depending on the layer, so only the mean of many is a prediction. A state's shares are as the DFT code divides it among the atoms, and another division would give other shares.", "zero_of_the_shifts": "The blank only adds HfO₂ to HfO₂, which should shift nothing, yet its vacuum step lies 0.26 ± 0.05 V from that of the stack with no layer, for an unknown cause. So the zero of these shifts is unsure by about that much, and those from the blank were mostly more negative than the measured ones.", "threshold_shift_of_all_cells_V": {"mean": -0.291, "standard_error": 0.09, "cells": 120, "mean_from_the_stack_with_no_layer": -0.028}, "r2SCAN": {"vacuum_step_hafnia_less_silica_eV": -1.671, "slab_gap_eV": 2.84, "highest_filled_state_shares": {"O": 0.95, "Si": 0.0, "Hf": 0.05, "W": 0.0, "Ge": 0.0}, "lowest_empty_state_shares": {"O": 0.4, "Si": 0.0, "Hf": 0.04, "W": 0.56, "Ge": 0.0}, "threshold_shift_V": 0.332, "largest_force_left_eV_per_angstrom": 0.053, "dopants": {"Ge": {"effective_coordination_number": 4.43, "oxygen_bond_angstrom": 1.783, "share_of_its_oxygens_on_Si": 0.33, "share_of_its_oxygens_on_Hf": 0.67}, "W": {"effective_coordination_number": 4.61, "oxygen_bond_angstrom": 1.837, "share_of_its_oxygens_on_Si": 0.18, "share_of_its_oxygens_on_Hf": 0.75}}, "Si_O_Si_bridges": 41, "oxygens_on_one_Si": 14, "O_O_bonds": 0}, "structure_from_the_learned_potentials": {"cell_angstrom": [10.5, 10.5, 31.0], "elements": "O Si O O O O Si O O O Si O O O Si O O Si O Si O Si O O O Si O Si Si O Si Si O O O O Si O O O O O Si O O O O O Si Si Si Si O O O O O O O O Si O O Si Si Si O O Si O Si O Hf O O O Hf Hf Hf O O O Hf Hf O O O Hf Hf O O Hf O O O O Hf O O Hf Hf Hf O O O O O O Hf O Hf O O O O O Hf O Hf Hf O Hf O Hf O O O O O O Hf O Hf O O O O O Hf Hf O O O O O O W O O O O O O W O O O W O Ge W O O Ge O O O O W O O O O W", "tags": "101011110110010110111010100010111101110000100001001010100100000101101100222222211122122112121111122112221122211121212121212121212211221212111211111111111111111111111111111111", "positions_angstrom": [[9.306, 10.346, 19.252], [9.276, 6.598, 9.082], [7.916, 0.16, 11.355], [2.996, 5.014, 5.364], [6.404, 2.215, 11.254], [6.098, 9.948, 13.328], [0.38, 5.584, 12.432], [2.263, 2.277, 15.03], [1.563, 6.036, 7.096], [8.578, 6.324, 10.47], [0.819, 0.269, 13.01], [9.256, 2.443, 7.649], [2.486, 1.594, 9.089], [7.694, 8.21, 12.15], [8.118, 1.306, 7.538], [6.993, 5.682, 12.326], [3.125, 8.781, 11.655], [5.619, 5.34, 8.636], [2.297, 0.139, 13.7], [4.058, 9.753, 10.765], [9.123, 3.607, 14.544], [3.418, 9.474, 7.619], [4.369, 1.849, 13.357], [8.483, 7.932, 8.563], [10.376, 9.62, 13.726], [4.455, 5.193, 6.067], [5.246, 6.572, 5.705], [1.819, 4.564, 6.432], [9.127, 9.456, 20.578], [4.248, 5.209, 7.725], [3.353, 1.148, 14.407], [0.12, 3.231, 10.481], [1.551, 6.526, 11.816], [10.343, 4.569, 11.313], [0.328, 7.123, 9.028], [7.039, 2.578, 18.771], [8.198, 6.698, 11.977], [1.475, 2.642, 11.157], [0.644, 3.569, 8.936], [4.739, 2.2, 7.782], [10.146, 8.079, 6.654], [4.772, 8.794, 7.043], [6.842, 9.576, 11.951], [6.522, 4.073, 8.116], [7.016, 1.912, 6.504], [3.622, 9.763, 9.221], [6.17, 6.789, 8.163], [5.636, 9.438, 10.859], [5.922, 2.996, 7.025], [5.887, 7.631, 6.79], [7.738, 1.551, 10.525], [8.675, 8.676, 7.138], [1.065, 0.22, 11.374], [8.685, 10.321, 7.186], [9.189, 2.376, 10.541], [0.257, 4.085, 6.329], [2.465, 3.141, 6.953], [8.046, 9.859, 15.124], [2.119, 8.528, 7.472], [7.323, 1.287, 8.953], [10.026, 3.853, 7.782], [3.101, 0.407, 6.886], [5.366, 3.873, 5.765], [5.488, 5.436, 11.786], [0.922, 7.451, 7.534], [5.572, 2.616, 12.608], [4.917, 4.066, 12.384], [9.201, 5.213, 8.183], [2.174, 1.269, 10.648], [5.442, 5.285, 10.192], [3.167, 1.871, 7.634], [7.318, 8.254, 6.3], [9.776, 2.515, 24.106], [8.421, 9.519, 25.566], [3.171, 6.015, 25.576], [8.421, 6.014, 25.568], [9.789, 6.014, 24.099], [7.12, 4.262, 25.205], [9.789, 9.516, 24.097], [4.872, 3.082, 21.959], [9.803, 6.006, 21.977], [2.136, 6.12, 17.479], [1.874, 7.765, 25.206], [7.126, 7.766, 25.197], [10.027, 9.922, 21.858], [8.363, 0.779, 23.616], [5.971, 2.517, 25.634], [6.953, 3.589, 21.941], [1.653, 6.016, 15.339], [3.113, 4.257, 23.625], [9.74, 7.958, 20.192], [1.866, 0.767, 25.213], [3.288, 4.554, 15.814], [4.574, 7.851, 19.868], [4.197, 5.986, 21.882], [1.077, 4.391, 20.71], [5.989, 9.776, 15.304], [0.719, 2.515, 25.636], [5.642, 4.263, 23.821], [2.901, 1.657, 19.048], [3.204, 4.137, 21.448], [4.537, 6.015, 24.104], [0.393, 4.263, 23.823], [5.981, 6.02, 25.626], [1.893, 0.497, 17.898], [10.397, 2.274, 22.054], [3.125, 7.767, 23.622], [5.641, 0.769, 23.821], [4.525, 2.516, 24.113], [1.8, 6.898, 20.61], [1.346, 0.718, 21.838], [10.199, 9.704, 16.723], [5.982, 9.514, 25.627], [6.63, 2.298, 16.192], [5.652, 7.767, 23.81], [2.186, 9.612, 21.125], [7.12, 0.768, 25.205], [0.839, 1.467, 19.913], [4.536, 9.517, 24.105], [6.031, 0.145, 21.062], [3.162, 2.518, 25.594], [3.366, 8.031, 21.411], [8.364, 4.256, 23.617], [8.154, 4.44, 18.926], [0.73, 6.019, 25.63], [4.693, 9.534, 22.029], [3.17, 9.518, 25.578], [7.048, 1.732, 21.488], [0.393, 0.77, 23.822], [3.112, 0.779, 23.627], [6.804, 6.485, 16.5], [5.674, 7.962, 15.88], [1.868, 4.262, 25.212], [8.413, 2.517, 25.585], [4.96, 0.842, 19.431], [0.404, 7.766, 23.813], [2.747, 2.123, 21.104], [8.376, 7.767, 23.612], [5.337, 6.1, 19.531], [10.453, 0.923, 18.088], [4.291, 0.386, 15.471], [0.729, 9.512, 25.629], [4.565, 6.658, 12.187], [6.767, 2.745, 13.71], [7.146, 6.339, 18.514], [8.406, 7.471, 15.91], [9.578, 8.862, 15.33], [9.859, 5.584, 19.007], [0.208, 1.739, 13.448], [0.994, 4.811, 13.73], [9.727, 2.87, 18.746], [2.824, 7.133, 14.214], [0.324, 7.447, 15.312], [5.908, 1.621, 17.822], [10.254, 1.788, 16.177], [2.131, 3.351, 18.22], [3.832, 4.667, 19.578], [3.202, 4.708, 17.57], [6.544, 5.157, 14.904], [2.981, 7.283, 12.503], [0.096, 6.357, 20.463], [7.517, 9.408, 20.832], [9.539, 6.442, 12.861], [10.364, 3.054, 20.46], [7.921, 4.433, 16.864], [3.618, 0.77, 11.196], [6.376, 10.472, 17.305], [6.587, 4.802, 20.425], [7.457, 3.641, 15.182], [4.325, 2.495, 17.618], [8.741, 3.818, 20.818], [4.949, 5.572, 17.573], [0.638, 4.296, 16.078], [0.491, 2.867, 14.996]]}, "structure_after_r2SCAN": {"cell_angstrom": [10.5, 10.5, 31.0], "elements": "O Si O O O O Si O O O Si O O O Si O O Si O Si O Si O O O Si O Si Si O Si Si O O O O Si O O O O O Si O O O O O Si Si Si Si O O O O O O O O Si O O Si Si Si O O Si O Si O Hf O O O Hf Hf Hf O O O Hf Hf O O O Hf Hf O O Hf O O O O Hf O O Hf Hf Hf O O O O O O Hf O Hf O O O O O Hf O Hf Hf O Hf O Hf O O O O O O Hf O Hf O O O O O Hf Hf O O O O O O W O O O O O O W O O O W O Ge W O O Ge O O O O W O O O O W", "tags": "101011110110010110111010100010111101110000100001001010100100000101101100222222211122122112121111122112221122211121212121212121212211221212111211111111111111111111111111111111", "positions_angstrom": [[9.946, 10.733, 19.405], [9.276, 6.598, 9.082], [8.037, 0.235, 11.318], [2.996, 5.014, 5.364], [6.633, 2.389, 11.304], [6.426, 10.015, 13.403], [0.551, 5.668, 12.492], [2.714, 2.518, 15.064], [1.563, 6.036, 7.096], [8.689, 6.303, 10.505], [1.178, 0.442, 13.137], [9.256, 2.443, 7.649], [2.486, 1.594, 9.089], [7.87, 8.285, 12.08], [8.118, 1.306, 7.538], [7.104, 5.793, 12.342], [3.233, 8.935, 11.698], [5.619, 5.34, 8.636], [2.673, 0.322, 13.787], [4.163, 9.852, 10.745], [9.533, 3.801, 14.643], [3.418, 9.474, 7.619], [4.772, 1.912, 13.383], [8.483, 7.932, 8.563], [10.775, 9.792, 13.866], [4.455, 5.193, 6.067], [5.246, 6.572, 5.705], [1.819, 4.564, 6.432], [9.826, 9.828, 20.726], [4.248, 5.209, 7.725], [3.749, 1.314, 14.481], [0.221, 3.298, 10.51], [1.69, 6.63, 11.843], [10.503, 4.611, 11.409], [0.328, 7.123, 9.028], [7.737, 2.824, 18.815], [8.347, 6.762, 11.998], [1.619, 2.753, 11.142], [0.644, 3.569, 8.936], [4.739, 2.2, 7.782], [10.146, 8.079, 6.654], [4.772, 8.794, 7.043], [6.999, 9.645, 11.948], [6.522, 4.073, 8.116], [7.016, 1.912, 6.504], [3.622, 9.763, 9.221], [6.17, 6.789, 8.163], [5.737, 9.534, 10.909], [5.922, 2.996, 7.025], [5.887, 7.631, 6.79], [7.85, 1.623, 10.501], [8.675, 8.676, 7.138], [1.28, 0.34, 11.5], [8.685, 10.321, 7.186], [9.3, 2.434, 10.536], [0.257, 4.085, 6.329], [2.465, 3.141, 6.953], [8.488, 10.101, 15.234], [2.119, 8.528, 7.472], [7.323, 1.287, 8.953], [10.026, 3.853, 7.782], [3.101, 0.407, 6.886], [5.366, 3.873, 5.765], [5.615, 5.542, 11.775], [0.922, 7.451, 7.534], [5.876, 2.829, 12.677], [5.066, 4.205, 12.467], [9.201, 5.213, 8.183], [2.31, 1.367, 10.673], [5.537, 5.263, 10.198], [3.167, 1.871, 7.634], [7.318, 8.254, 6.3], [10.493, 2.938, 24.232], [9.138, 9.942, 25.692], [3.887, 6.438, 25.702], [9.138, 6.438, 25.694], [10.506, 6.437, 24.225], [7.836, 4.686, 25.331], [10.506, 9.939, 24.223], [5.536, 3.486, 22.103], [10.483, 6.405, 22.103], [2.636, 6.42, 17.564], [2.591, 8.188, 25.332], [7.843, 8.189, 25.323], [10.743, 10.321, 21.989], [9.079, 1.202, 23.742], [6.688, 2.94, 25.76], [7.632, 3.984, 22.047], [2.04, 6.235, 15.453], [3.83, 4.68, 23.751], [10.446, 8.35, 20.326], [2.583, 1.19, 25.339], [3.802, 4.827, 15.933], [5.248, 8.249, 19.977], [4.916, 6.395, 21.981], [1.714, 4.803, 20.811], [6.42, 10.021, 15.387], [1.435, 2.938, 25.761], [6.358, 4.686, 23.947], [3.518, 1.994, 19.18], [3.871, 4.54, 21.58], [5.253, 6.438, 24.229], [1.11, 4.686, 23.949], [6.698, 6.443, 25.752], [2.491, 0.855, 18.016], [11.089, 2.706, 22.183], [3.842, 8.19, 23.748], [6.357, 1.192, 23.947], [5.241, 2.94, 24.238], [2.474, 7.3, 20.761], [2.022, 1.13, 21.966], [10.69, 10.015, 16.866], [6.699, 9.937, 25.753], [7.077, 2.59, 16.246], [6.368, 8.19, 23.935], [2.924, 10.076, 21.198], [7.836, 1.191, 25.331], [1.48, 1.836, 20.044], [5.253, 9.94, 24.231], [6.735, 0.518, 21.191], [3.879, 2.941, 25.72], [4.051, 8.454, 21.509], [9.08, 4.679, 23.743], [8.778, 4.774, 18.988], [1.446, 6.442, 25.756], [5.4, 9.93, 22.162], [3.887, 9.941, 25.703], [7.713, 2.125, 21.609], [1.109, 1.193, 23.948], [3.828, 1.202, 23.753], [7.28, 6.755, 16.618], [6.145, 8.232, 16.003], [2.585, 4.685, 25.338], [9.13, 2.94, 25.711], [5.607, 1.177, 19.575], [1.12, 8.189, 23.939], [3.396, 2.56, 21.213], [9.093, 8.19, 23.738], [5.949, 6.453, 19.669], [11.065, 1.281, 18.197], [4.688, 0.594, 15.566], [1.445, 9.936, 25.755], [4.703, 6.805, 12.041], [7.086, 3.114, 13.748], [7.722, 6.647, 18.618], [8.887, 7.764, 16.136], [10.024, 9.134, 15.514], [10.45, 5.968, 19.145], [0.606, 1.925, 13.572], [1.253, 4.981, 13.812], [10.39, 3.244, 18.84], [3.127, 7.244, 14.181], [0.754, 7.679, 15.47], [6.499, 1.919, 17.945], [10.728, 2.059, 16.278], [2.729, 3.685, 18.368], [4.417, 5.062, 19.706], [3.759, 5.049, 17.681], [7.04, 5.511, 14.973], [3.139, 7.4, 12.467], [0.772, 6.715, 20.579], [8.223, 9.777, 21.031], [9.684, 6.505, 12.9], [11.02, 3.441, 20.562], [8.37, 4.707, 16.939], [3.793, 0.9, 11.143], [6.899, 10.776, 17.374], [7.195, 5.073, 20.472], [7.862, 3.936, 15.231], [4.938, 2.853, 17.787], [9.383, 4.18, 20.907], [5.479, 5.946, 17.698], [1.126, 4.509, 16.196], [0.942, 3.115, 15.056]]}, "run_times": ["melt and quench of 2 cells with the learned potential PET-MAD, 64 runs (174 atoms): 2,269 to 6,109 s each on 4 vCPUs (AMD EPYC, Intel Xeon).", "r²SCAN relaxation, 127 runs (174 atoms): 127 to 1,361 s each on 16 vCPUs (AMD EPYC, Intel Xeon).", "HSE06 single point, 4 runs (174 atoms): 421 to 807 s each on 16 vCPUs (AMD EPYC, Intel Xeon)."]}